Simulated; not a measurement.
{"formula": "Ag5Au4Zn", "space_group": "P-1", "property": "electric field gradients and quadrupole couplings", "method": {"name": "r²SCAN", "program": "dft", "known_error": "These runs use's own PAW data, which differ from the ground state's."}, "notes": ["The gradients are for atoms at rest. Vzz is the tensor's principal value of largest size. A coupling is the size of eQVzz/h, for the isotope's tabulated quadrupole moment Q (Stone, IAEA, INDC(NDS)-0833, 2021). A site's number counts its element's sites in the structure's order.", "Spin–orbit coupling is left out, which can move the gradients at and beside Au. In our tests it moved some heavy elements' by next to nothing, and Bi's in Bi₂Se₃ by over half."], "caution": "Some of these results are doubtful; see the notes after them.", "structure": {"cell": {"a": 4.994, "b": 5.819, "c": 6.41, "alpha": 76.87, "beta": 75.16, "gamma": 73.68}, "sites": [["Ag", "1a", 0, 0, 0], ["Ag", "2i", 0.1994, 0.2996, 0.6066], ["Ag", "2i", 0.3951, 0.1005, 0.2015], ["Au", "2i", 0.1961, 0.7943, 0.6051], ["Au", "2i", 0.3998, 0.5988, 0.1951], ["Zn", "1c", 0, 0.5, 0]], "relaxed_in": "r²SCAN", "starting_structure": "a calculated one from the Alexandria database"}, "values": {"sites": {"Ag1": {"Vzz_1e21_V_per_m2": 3.87, "asymmetry": 0.42}, "Ag2": {"Vzz_1e21_V_per_m2": -2.41, "asymmetry": 0.54}, "Ag3": {"Vzz_1e21_V_per_m2": -2.6, "asymmetry": 0.4}, "Au1": {"Vzz_1e21_V_per_m2": 4.75, "asymmetry": 0.5, "Vzz_axis": "at 34° to its shortest bond (to Zn)", "isotope": "197Au", "quadrupole_coupling_size_MHz": 62.9, "highest_NQR_line_MHz": 32.7}, "Au2": {"Vzz_1e21_V_per_m2": 5.62, "asymmetry": 0.54, "Vzz_axis": "at 89° to its shortest bond (to Au)", "isotope": "197Au", "quadrupole_coupling_size_MHz": 74.3, "highest_NQR_line_MHz": 38.9}, "Zn": {"Vzz_1e21_V_per_m2": 1.51, "asymmetry": 0.45, "isotope": "67Zn", "quadrupole_coupling_size_MHz": 4.44, "highest_NQR_line_MHz": 1.29}}}, "ground_state": {"method": "r²SCAN", "program": "dft", "energy_above_hull_meV_per_atom": 19, "magnetic_order": "none"}, "notes_on_the_results": {"notes": ["At Au1, a coarser mesh of k-points changes the gradient by 7%.", "At Au2, a coarser mesh of k-points changes the gradient by 6%.", "By Löwdin's projections in the DFT code, Au1's d orbitals hold 9.80 electrons, and dxy + dx²−y² − (dxz + dyz)/2 − dz² is −0.01, with z along the axis of Vzz; Au2's d orbitals hold 9.79 electrons, and dxy + dx²−y² − (dxz + dyz)/2 − dz² is 0.00, with z along the axis of Vzz. These counts move charge from anions to cations, so they compare only between sites with like neighbours, and to about 0.03 electron. A positive imbalance makes Vzz more positive, but uneven p orbitals, which aren't counted, often outweigh it.", "The gradient at Au1 and Au2 is less sure than the known error says. Those of linear gold(I) were 11 to 38% too small, and those of square-planar gold(III) up to 1.9 mm/s off, most of all where the measured one is near zero.", "At Ag1, Ag2, Ag3 and Zn, a coarser mesh of k-points may change the gradient by up to a quarter, or by 0.04 × 10²¹ V/m² where it is small."]}, "run_times": {"this_property": ["r²SCAN single point with electric field gradients (10 atoms, 2,431 k-points): 90 s on 16 vCPUs (Intel Xeon).", "r²SCAN single point with electric field gradients on a coarser k-mesh as a check (10 atoms, 1,170 k-points): 90 s on 16 vCPUs (Intel Xeon).", "r²SCAN single point (10 atoms, 560 k-points): 36 s on 16 vCPUs (AMD EPYC).", "Together these used 58 vCPU-minutes."]}}